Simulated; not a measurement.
{"formula": "Dy3InS6", "space_group": "Pnnm", "property": "effective masses", "method": {"name": "r²SCAN without spin–orbit coupling or phonons, as the bare bands' conductivity masses, averaged over each edge's carriers at 300 K", "program": "Our DFT code and BoltzTraP2 26.3.1", "known_error": "We have no test with 4f electrons in the core, and in our tests against HSE06 with spin–orbit coupling, r²SCAN's mean masses were 8% off for the electrons of 12 semiconductors and 13% off for the holes of nine, which were mostly too light."}, "notes": ["A carrier's mass is the harmonic mean over directions.", "The distance to the next band is the least at one k-point, among the states within 0.1 eV of the edge.", "Spin–orbit coupling on its heavy atoms can change the masses markedly.", "Real 4f levels, which are left out, can lie within the gap, and then take the place of a band edge.", "The remaining notes are on the crystal's structure and ground state.", "Dy is calculated as trivalent, with its 4f electrons held in the core, so their moment and levels are left out. Its PAW file is pslibrary's, regenerated with an added f projector that was set by agreement with VASP.", "The gap in r²SCAN is typically 20 to 30% too narrow, by our tests."], "values": {"electron_mass_mₑ": 0.55, "electron_masses_by_direction_mₑ": {"along c": 0.32, "along a": 0.6, "along b": 1.6}, "electron_density_of_states_mass_mₑ": 0.66, "effective_density_of_conduction_states_at_300_K_per_cm3": 1.3e+19, "conduction_bottom_at": "Γ", "distance_to_the_next_conduction_band_eV": 0.0, "hole_mass_mₑ": 1.3, "hole_masses_by_direction_mₑ": {"along b": 1.1, "along c": 1.4, "along a": 1.6}, "hole_density_of_states_mass_mₑ": 1.4, "effective_density_of_valence_states_at_300_K_per_cm3": 4.2e+19, "valence_top_at": "Γ", "distance_to_the_next_valence_band_eV": 0.0}, "structure": {"cell": {"a": 13.472, "b": 16.448, "c": 3.837}, "sites": [["Dy", "4g", 0.249, 0.107, 0], ["Dy", "4g", 0.3105, 0.854, 0], ["Dy", "4g", 0.4609, 0.2757, 0], ["In", "2a", 0, 0, 0], ["In", "2c", 0, 0.5, 0], ["S", "4g", 0.1125, 0.2538, 0], ["S", "4g", 0.1117, 0.8823, 0], ["S", "4g", 0.1821, 0.713, 0], ["S", "4g", 0.1922, 0.4794, 0], ["S", "4g", 0.4038, 0.5865, 0], ["S", "4g", 0.48, 0.1049, 0]], "relaxed_in": "r²SCAN", "starting_structure": "a calculated one from the Materials Project"}, "ground_state": {"method": "r²SCAN", "program": "our DFT code", "energy_above_hull_meV_per_atom": 5, "magnetic_order_without_4f_moments": "none"}, "notes_on_the_results": {"notes": ["The remaining notes are on the crystal's structure and ground state.", "The crystal's relaxation began in space group P2_12_12 with 40 atoms in the primitive cell, and ended within 0.03 Å of the higher symmetry of space group Pnnm."]}, "run_times": {"this_property": ["Our DFT code, r²SCAN single point with band energies, 6 runs (40 atoms, 12 k-points): from 32 s (bands at 22 k-points) to 6.2 min (bands at 320 k-points) on 16 vCPUs, summing to 19 min.", "BoltzTraP2, band interpolation and Boltzmann transport (40 atoms, 11 bands, 427 irreducible k-points): 14 s on 4 vCPUs (AMD EPYC).", "Together these used 5.0 vCPU-hours."]}}